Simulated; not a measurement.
{"formula": "Ba2Ag3Al4Ge", "space_group": "P-4m2", "property": "optical response and colour of a metal", "method": {"name": "r²SCAN", "program": "dft", "known_error": "In our tests on 21 metals, its reflectance near 633 nm missed the measured one by 4 percentage points in the median, but by 19 to 28 in copper, TiN and AuAl₂, and in an earlier test by 38 in VN."}, "notes": ["The spectrum is that of independent particles, without local fields or spin–orbit coupling. The free electrons' damping isn't calculated, but taken as 0.1 eV. The transitions between bands are smeared by 0.1 eV, and their lifetimes, which would smooth peaks and dips, are left out.", "A reflectance is a flat surface's at normal incidence, and the colour is that of its mirror reflection in daylight. They and ε are means over polarisations. The film is free-standing and has that mean ε, and the sunlight is AM1.5G. The sphere is far smaller than the wavelength, and a value for a range is a mean over photon energy. The dip is the lowest clear local minimum from 390 to 750 nm, and its place is only rough.", "r²SCAN puts the filled d bands of Ag too high, so any transitions from them begin too low, in a true metal by some tenths of an eV.", "The lowest plasmon is taken as the first energy at which ε₁ rises through zero with an ε₂ under 2, or under 5 if that zero is sharp. The strongest peak of energy loss can lie far higher. Over 8 eV ε₁ often grazes zero, so the plasmon can be many eV wide, and another zero could have counted. Its energy hasn't been tested against measurement."], "structure": {"cell": {"a": 4.584, "c": 11.137}, "sites": [["Ba", "2g", 0, 0.5, 0.2469], ["Ag", "1a", 0, 0, 0], ["Ag", "2g", 0, 0.5, 0.6276], ["Al", "1c", 0.5, 0.5, 0.5], ["Al", "1d", 0, 0, 0.5], ["Al", "2g", 0, 0.5, 0.8734], ["Ge", "1b", 0.5, 0.5, 0]], "relaxed_in": "r²SCAN", "starting_structure": "a calculated one from the Alexandria database"}, "values": {"unscreened_plasma_energy_of_free_electrons_eV": 3.97, "least_unscreened_plasma_energy_over_polarisations_eV": 2.47, "polarisation_of_plasmon_and_onset": "across c", "lowest_plasmon_eV": 11.19, "interband_onset_eV": null, "reflectance_percent": {"450 nm": 48, "550 nm": 56, "633 nm": 63, "650 nm": 63}, "permittivity_at_633_nm": {"ε1": -9.3, "ε2": 17}, "dip_in_reflectance": {"wavelength_nm": 460, "reflectance_percent": 47}, "interband_ε2": {"0.5 eV": 95, "0.75 eV": 58, "1 eV": 27, "1.25 eV": 20, "1.5 eV": 18, "2 eV": 15, "3 eV": 11, "5 eV": 5.2}, "plasmonic_quality_−ε1/ε2_at_633_nm": 0.55, "colour_CIELAB": {"L*": 80, "a*": 4, "b*": 7, "C*": 8}, "sunlight_absorbed_by_an_opaque_piece_percent": 37, "daylight_through_a_10_nm_film_percent": 32, "width_of_hyperbolic_range_eV": 0.0, "absorption_of_a_small_sphere_in_water_um2_per_um3": {"400 to 700 nm": 20, "700 to 1350 nm": 6.0}, "mean_interband_ε2_from_800_to_2500_nm": 39}, "ground_state": {"method": "r²SCAN", "program": "dft", "energy_above_hull_meV_per_atom": 111, "magnetic_order": "none"}, "notes_on_the_results": {"notes": ["The free electrons' plasma energy is 3.97 eV (4.5 across c and 2.5 along c). The plasmon is given for light polarised across c, where the crystal conducts best. With the transitions between bands, the lowest plasmon lies at 11.19 eV, where that polarisation's ε₁ rises through zero and ε₂, with the free electrons' part, is 0.82.", "For light polarised across c, the ε₂ of the transitions between bands is already over 1 at 0.3 eV, the lowest energy that is looked at, so no onset is given. A clear window, in which it stays under 1 just above the plasmon, is looked for only where the plasmon lies under 5 eV.", "At 633 nm, by axis, ε is −11 + 20i across c and −5.2 + 11i along c. Depending on the polarisation, it reflects 66% across c and 56% along c, a contrast of 11 points by the unrounded values.", "The absorption of a small sphere of it in water has no strong, clear peak between 0.5 and 5 eV, but rises to 99 μm² per μm³ by 5 eV. The sphere's plasmon needs ε₁ near −3.5 and a small ε₂.", "From 2.39 eV to 3.35 eV, ε₁ is negative for one polarisation and positive for another, and that is the widest of several such stretches. But to count as hyperbolic it has to be larger in size than ε₂ in both, and no such range is 0.05 eV wide. Within that stretch it comes nearest at 2.69 eV, where ε is −3.6 + 12i across c and 2.8 + 9.3i along c."]}, "run_times": {"this_property": ["r²SCAN single point with independent-particle optics (10 atoms, 256 k-points, 128-point k-mesh for the optics, 130 bands, k·p interpolation between the k-points): 1.9 min on 4 vCPUs (Intel Xeon)."]}}